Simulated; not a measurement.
{"title": "HF replacing CH₃ on (*O)Si(CH₃)₃, on α-cristobalite SiO₂(101) with 2.4 OSiMe₃ and 2.4 OH per nm²", "sort": "exchange of an end group", "process": "chemical etching, by neutral molecules or atoms in a vacuum, with no ions, light or solvent", "equation": "(*O)Si(CH₃)₃ + HF(g) → (*O)SiF(CH₃)₂ + CH₄(g)", "notation": "A star marks an atom that is bound to the rest of the solid, a dot a dangling bond, and (g) one molecule or atom in the gas.", "surface": "α-cristobalite SiO₂(101) with 2.4 OSiMe₃ and 2.4 OH per nm².", "molecules": ["HF, hydrogen fluoride"], "series": [{"series": "A molecule breaks one of a surface atom's bonds (the proton's relay: none; the surface: α-cristobalite SiO₂(101) with 2.4 OSiMe₃ and 2.4 OH per nm²; the site: 1; the bond: to CH₃; the atom's end groups: (CH₃)₃; the atom's bonds to the solid: 1)", "what_changes": "the etchant", "here": "HF"}, {"series": "A molecule breaks one of a surface atom's bonds (the etchant: HF; the surface: α-cristobalite SiO₂(101) with 2.4 OSiMe₃ and 2.4 OH per nm²; the site: 1; the bond: to CH₃; the atom's end groups: (CH₃)₃; the atom's bonds to the solid: 1)", "what_changes": "the proton's relay", "here": "none"}], "method": {"slab": "The slab was cut from the bulk crystal, with two sheets of tetrahedra. Its lowest layers are held at the bulk's places, and their cut bonds are capped with H. Its top was annealed with the learned potential PET-MAD-S 1.6, and r²SCAN+rVV10 then chose among several forms. SiMe₃ took the place of H in half of the silanols. For this record DFT relaxed all but the 40 held atoms of the slab's 160 (Si₃₆C₁₂H₄₈O₆₄), in a periodic cell of 12.86 by 12.86 Å at 99° (1.63 nm²) that is 25 Å high.", "dft": "Plane-wave PAW DFT, with a cutoff of 570 eV (around which the plane waves fade out), the Γ point alone, Gaussian smearing of 0.01 eV and a dipole correction. Each gas is one molecule in a box, at the same cutoff. Structures were converged on r²SCAN+rVV10's own forces, to 0.03 eV/Å unless a doubt says otherwise, by our optimiser, in which a learned potential only chooses the next point. Each energy is then a single point with a search for lower electronic states, magnetic ones included. The values in HSE06-D3(BJ), rev-vdW-DF2, RPBE and ωB97M-V are such single points on r²SCAN+rVV10's structures, and not those methods' own minima or saddles. RPBE has no dispersion term, so can put a state that dispersion binds, as it does a large adsorbed molecule, far too high.", "search": "Paths were searched with the potential PET-MAD (PET-MAD-S 1.6, learned from r²SCAN without spin), with D3(BJ) added. From 3 choices of reacting atoms it relaxed 144 poses with the bonds half made, tried to climb from 17 of them to saddles, and drove the bonds from 10 other starts, and found 12 paths, repeats included. 3 of the lowest paths were then tried in DFT. The record gives one that runs downhill from the gas if there is one, and otherwise the lowest, preferring those without side reactions. Each saddle has a negative curvature in DFT, and was followed down on both sides. A lower path, or another reaction altogether, may exist. Any barrier between the gas and the path's start wasn't searched for in DFT. Beside those counts, a second search from 40 new starts, with another learned potential, offered DFT no further path. The lowest product was also sought by a second search, from new starts. DFT also relaxed an adsorbed form that an earlier search had met on this surface, for this step or another. That gave the adsorbed complex.", "clusters": "A value “on a cluster” is the slab's in ωB97M-V, plus the named method's less ωB97M-V's on C3H11FOSi, which is cut from each structure around the reacting atoms, with H on its 1 cut bonds. A gas is its own cluster. Those runs are the DFT code's, all-electron and scalar-relativistic, with the functionals in x2c-TZVPPall with added diffuse functions, and with no counterpoise correction. CCSD(T) is on restricted Hartree–Fock orbitals, with a frozen core and frozen natural orbitals, in x2c-TZVPPall, and MP2 adds the step to x2c-QZVPPall with diffuse functions, without extrapolating. Whatever the cluster leaves out, such as most of a molecule's binding by dispersion, stays the hybrid's. As a test of the cut, the change from r²SCAN+rVV10 to ωB97M-V in the barrier differs by 0.03 eV between cluster and slab, or 2% of that value. The lowest product has a cluster of its own, around its reacting atoms and any other changed bonds, which is cut from the surface before the step too. No test of that cut is given.", "zero_point_terms": "They are harmonic, from the vibrations of 16 atoms at and around the reacting bonds, with all the others held.", "warnings": "The optimiser's points go through the program's interface for dynamics, which can warn of a trajectory's energy whenever the search jumps to an unrelated structure. A real change of electronic state at a given structure shows against its single point, and is then listed as a doubt."}, "known_errors": ["Where 17 saddles from the same search were set against experiments, mostly for small molecules on silicon and metals, r²SCAN+rVV10's energy from the gas was off by 0.38 eV on average (70% of their mean size), and too low in 16. Against seven measured activation energies of eliminations from silanes, halodisilanes and germanes in the gas, r²SCAN+rVV10 with zero-point terms was off by 0.18 eV on average (8%), and missed our mark on the changes between like reactions (0.28 eV off, or about 100% of their mean size). On those molecules ωB97M-V (7%) and CCSD(T) (5%) met our marks. The highest step of one atom's removal didn't predict the measured activation energies of eight whole etches of Si and SiO₂, and missed our mark. Three of those, all by halogens or their atoms, had a stage for which no path to a stable product was found, and the other five were off by 0.8 eV on average (about 80%).", "In a random 44 steps with a whole barrier, a harder search from another seed moved that by a mean 0.04 eV (3%), and lowered no highest saddle by over 0.05 eV, but in two it found only a barrier 0.3 or 0.5 eV (5 or 48%) higher. Of eight with a partial or stray path, it lowered one by 1.05 eV (75% of those barriers' mean). Of 11 with no barrier, it gave a saddle in one. ", "Energies are electronic ones, extrapolated to no smearing, with no zero-point, thermal or entropy terms and no spin–orbit coupling. They hold for this slab and coverage, and the slab's size wasn't varied for this case."], "doubts": ["Some of these results are doubtful; see the notes after them."], "reacting_bonds": {"mechanism_searched": "The reacting Si atom gains F, and the C atom from which it parts gains H.", "site_and_mechanism": "directly", "bonds_to_form": ["Si134–F161", "C143–H162"], "bonds_to_break": ["F161–H162", "Si134–C143"]}, "outcome": "One saddle was found on the path.", "values": [{"quantity": "barrier", "definition": "The energy of the saddle less that of the adsorbed complex. The path itself starts 0.45 eV above the latter, and no barrier between those two was calculated.", "eV": {"r²SCAN+rVV10": 1.81, "CCSD(T) on a cluster": 2.02, "HSE06-D3(BJ)": 1.9, "rev-vdW-DF2": 1.77, "RPBE": 1.64, "ωB97M-V": 1.89}, "agreement": "The slab's 4 methods with dispersion span 0.13 eV, or 7% of r²SCAN+rVV10's value.", "zero_point_term_to_add_eV": {"r²SCAN+rVV10": -0.07}}, {"quantity": "saddle's energy from the gas", "definition": "The energy of the saddle less that of the reactants apart. It's negative where the saddle lies below the gas's level.", "eV": {"r²SCAN+rVV10": 1.19, "CCSD(T) on a cluster": 1.51, "HSE06-D3(BJ)": 1.37, "rev-vdW-DF2": 1.22, "RPBE": 1.66, "ωB97M-V": 1.36}, "agreement": "The slab's 4 methods with dispersion agree on the sign, and span 0.18 eV, or 15% of r²SCAN+rVV10's value. RPBE, without dispersion, has the same sign as r²SCAN+rVV10.", "zero_point_term_to_add_eV": {"r²SCAN+rVV10": 0.01}}, {"quantity": "reverse barrier", "definition": "The energy of the saddle less that of the path's end.", "eV": {"r²SCAN+rVV10": 3.16, "CCSD(T) on a cluster": 3.43, "HSE06-D3(BJ)": 3.2, "rev-vdW-DF2": 3.06, "RPBE": 3.3, "ωB97M-V": 3.27}, "agreement": "The slab's 4 methods with dispersion span 0.21 eV, or 7% of r²SCAN+rVV10's value.", "zero_point_term_to_add_eV": {"r²SCAN+rVV10": -0.06}}, {"quantity": "adsorption energy", "definition": "The energy of the adsorbed complex less that of the reactants apart. It's negative where the gas binds, before it reacts. Only places near the reacting sites were searched.", "eV": {"CCSD(T) on a cluster": -0.51, "HSE06-D3(BJ)": -0.52, "rev-vdW-DF2": -0.55, "RPBE": 0.01, "ωB97M-V": -0.53}, "zero_point_term_to_add_eV": {"r²SCAN+rVV10": 0.08}}, {"quantity": "reaction energy", "definition": "The energy of the products apart less that of the reactants apart. It's negative where the step releases energy. The surface after was relaxed from this path's end, and may not be in its lowest form.", "eV": {"r²SCAN+rVV10": -1.8, "CCSD(T) on a cluster": -1.74, "HSE06-D3(BJ)": -1.63, "rev-vdW-DF2": -1.69, "RPBE": -1.77, "ωB97M-V": -1.72}, "agreement": "The slab's 4 methods with dispersion agree on the sign, and span 0.17 eV, or 9% of r²SCAN+rVV10's value. RPBE, without dispersion, has the same sign as r²SCAN+rVV10.", "zero_point_term_to_add_eV": {"r²SCAN+rVV10": 0.03}}, {"quantity": "reaction energy to the lowest product found", "definition": "The same equation's energy, to the lowest product of a separate search over sites and conformers, which a learned potential proposed and DFT relaxed. No path to that product was calculated. This case's series take this value. Its route or site: directly. In it Si134 is bonded to F161, O133, C135 and C143; F161 is bonded to Si134.", "eV": {"r²SCAN+rVV10": -2.02, "CCSD(T) on a cluster": -1.93, "HSE06-D3(BJ)": -1.88, "rev-vdW-DF2": -1.96, "RPBE": -2.22, "ωB97M-V": -1.92}, "agreement": "The slab's 4 methods with dispersion agree on the sign, and span 0.14 eV, or 7% of r²SCAN+rVV10's value. RPBE, without dispersion, has the same sign as r²SCAN+rVV10."}, {"quantity": "reaction energy before anything leaves", "definition": "The energy of the path's end less that of the reactants apart.", "eV": {"r²SCAN+rVV10": -1.97, "CCSD(T) on a cluster": -1.92, "HSE06-D3(BJ)": -1.83, "rev-vdW-DF2": -1.85, "RPBE": -1.64, "ωB97M-V": -1.9}, "agreement": "The slab's 4 methods with dispersion agree on the sign, and span 0.14 eV, or 7% of r²SCAN+rVV10's value. RPBE, without dispersion, has the same sign as r²SCAN+rVV10.", "zero_point_term_to_add_eV": {"r²SCAN+rVV10": 0.07}}, {"quantity": "desorption energy of what leaves", "definition": "The energy of the products apart less that of the path's end. It includes the surface's relaxation afterwards, and no barrier to it was searched for. In r²SCAN+rVV10 its surface after the step lies 0.22 eV above the lowest product found, so a better way to the gas may need up to that much less.", "eV": {"r²SCAN+rVV10": 0.17, "CCSD(T) on a cluster": 0.18, "HSE06-D3(BJ)": 0.2, "rev-vdW-DF2": 0.16, "RPBE": -0.12, "ωB97M-V": 0.18}, "agreement": "The slab's 4 methods with dispersion agree on the sign, and span 0.04 eV, or 24% of r²SCAN+rVV10's value. RPBE, without dispersion, has the opposite sign to r²SCAN+rVV10.", "zero_point_term_to_add_eV": {"r²SCAN+rVV10": -0.04}}], "states": {"about": "All of these are r²SCAN+rVV10's, unless a key names another method. An atom's number is its place in the cell, and a bonded neighbour is any atom within about 1.3 times the sum of the covalent radii, which at a saddle can be a mere contact. Energies count from the surface before the step, with any arriving gas far away. An imaginary wavenumber is from DFT's curvature along a direction that the optimiser's model gave, so its size is a lower limit. Stiff vibrations are the harmonic ones above 1300 cm⁻¹, of the atoms around the reacting bonds alone. A slab's gap and edges are those of the whole thin slab at its k-points, surface states and underside included, so they aren't the material's own. Where a molecule has no bound empty level, its LUMO is a state of its box. The dipole is the whole cell's, and is positive where its positive end is on top.", "in_order": [{"state": "the surface before the step", "is": "a minimum", "lengths_Å": {"Si134–C143": 1.86}, "bonded_neighbours_Å": {"Si134": "O133 1.66, C139 1.86, C135 1.86, C143 1.86", "C143": "H144 1.09, H145 1.09, H146 1.09, Si134 1.86"}, "bader_charges_e": {"Si134": 3.06, "C143": -0.76}, "gap_eV": {"r²SCAN+rVV10": 5.93, "HSE06-D3(BJ)": 6.74}, "band_edges_from_the_vacuum_eV": {"r²SCAN+rVV10": {"highest_filled": -6.86, "lowest_empty": -0.93}, "HSE06-D3(BJ)": {"highest_filled": -7.51, "lowest_empty": -0.78}}, "dipole_e_Å": 0.44}, {"state": "the arriving gas", "is": "a molecule of HF", "lengths_Å": {"F161–H162": 0.92}, "stiff_vibrations_per_cm": [4095], "bonded_neighbours_Å": {"F161": "H162 0.92", "H162": "F161 0.92"}, "bader_charges_e": {"F161": -0.72, "H162": 0.72}, "homo_lumo_gap_eV": {"r²SCAN+rVV10": 9.73, "HSE06-D3(BJ)": 10.74}}, {"state": "the adsorbed complex", "is": "a minimum off the path, the lowest that was found with the gas whole, which may lie at another site", "lengths_Å": {"F161–H162": 0.98, "H162–O133": 1.48, "F161–H103": 1.74}, "bonded_neighbours_Å": {"H103": "O99 0.97", "O133": "Si83 1.64, Si134 1.71", "F161": "H162 0.98", "H162": "F161 0.98"}, "bader_charges_e": {"H103": 0.65, "O133": -1.66, "F161": -0.78, "H162": 0.73, "sum over the atoms from the gas": -0.05}, "gap_eV": {"r²SCAN+rVV10": 6.01, "HSE06-D3(BJ)": 6.77}, "dipole_e_Å": 0.48}, {"state": "the path's start", "is": "a minimum", "energy_eV": -0.17, "lengths_Å": {"Si134–F161": 3.79, "C143–H162": 3.26, "F161–H162": 0.93, "Si134–C143": 1.87}}, {"state": "the saddle", "is": "a saddle", "energy_eV": 1.19, "lengths_Å": {"Si134–F161": 2.03, "C143–H162": 1.28, "F161–H162": 1.25, "Si134–C143": 2.15}, "angles_deg": {"H162–F161–Si134": 62, "C143–Si134–F161": 74, "F161–H162–C143": 167, "Si134–C143–H162": 57}, "imaginary_wavenumber_per_cm": 722, "bonded_neighbours_Å": {"Si134": "O133 1.69, H162 1.81, C135 1.84, C139 1.85, C143 2.15, F161 2.03", "C143": "H146 1.09, H144 1.09, H145 1.10, H162 1.28, Si134 2.15", "F161": "H162 1.25, Si134 2.03", "H162": "F161 1.25, C143 1.28, Si134 1.81"}, "bader_charges_e": {"Si134": 3.05, "C143": -0.63, "F161": -0.8, "H162": 0.43}, "gap_eV": {"r²SCAN+rVV10": 5.85, "HSE06-D3(BJ)": 6.73}, "dipole_e_Å": 0.14}, {"state": "the path's end", "is": "a minimum", "energy_eV": -1.97, "lengths_Å": {"Si134–F161": 1.6, "C143–H162": 1.09, "F161–H162": 3.67, "Si134–C143": 4.98}, "bonded_neighbours_Å": {"Si134": "F161 1.60, O133 1.63, C135 1.84, C139 1.84", "C143": "H144 1.09, H146 1.09, H162 1.09, H145 1.09", "F161": "Si134 1.60", "H162": "C143 1.09"}, "bader_charges_e": {"Si134": 3.17, "C143": 0.0, "F161": -0.88, "H162": 0.0}, "gap_eV": {"r²SCAN+rVV10": 5.88, "HSE06-D3(BJ)": 6.75}, "dipole_e_Å": 0.32}, {"state": "the surface after the step", "is": "a minimum", "lengths_Å": {"Si134–F161": 1.6}, "bonded_neighbours_Å": {"Si134": "F161 1.60, O133 1.63, C135 1.84, C139 1.85", "F161": "Si134 1.60"}, "bader_charges_e": {"Si134": 3.17, "F161": -0.88}, "gap_eV": {"r²SCAN+rVV10": 5.86, "HSE06-D3(BJ)": 6.72}, "band_edges_from_the_vacuum_eV": {"r²SCAN+rVV10": {"highest_filled": -6.95, "lowest_empty": -1.09}, "HSE06-D3(BJ)": {"highest_filled": -7.6, "lowest_empty": -0.88}}, "dipole_e_Å": 0.29}, {"state": "the leaving gas", "is": "a molecule of CH₄", "lengths_Å": {"C143–H162": 1.09}, "bonded_neighbours_Å": {"C143": "H144 1.09, H162 1.09, H145 1.09, H146 1.09", "H162": "C143 1.09"}, "bader_charges_e": {"C143": 0.02, "H162": -0.01}, "homo_lumo_gap_eV": {"r²SCAN+rVV10": 9.73, "HSE06-D3(BJ)": 10.18}}]}, "structures": {"about": "Positions in Å of the reacting groups and the atoms that hold them, with the vacuum along +z. The minima and saddles are r²SCAN+rVV10's. The slab is periodic in its plane, so two bonded atoms may be printed a cell apart.", "the path's start": "O133 8.77 8.34 14.36; Si134 8.53 9.06 15.85; C135 6.70 9.18 16.12; C139 9.18 8.00 17.22; C143 9.45 10.69 15.78; H144 9.01 11.38 15.05; H145 9.48 11.19 16.75; H146 10.48 10.50 15.47; F161 8.09 11.09 19.02; H162 7.75 11.68 18.38", "the path's end": "O133 8.66 8.36 14.33; Si134 8.16 8.21 15.88; C135 6.55 9.02 16.22; C139 8.14 6.43 16.35; C143 11.72 11.70 15.86; H144 11.03 11.02 15.35; H145 11.93 12.55 15.21; H146 12.64 11.16 16.09; F161 9.27 8.96 16.76; H162 11.26 12.05 16.78"}, "notes_on_the_results": {"doubts": ["The groups are crowded, and this is one of several ways to place them.", "The path's start lies 0.45 eV above the adsorbed complex. No path up to it was converged, so a higher saddle may lie there."]}, "run_times": ["search for the step's paths with the learned potential PET-MAD and D3(BJ) (162 atoms): 2,138 s on 16 vCPUs (Intel Xeon).", "starts for a second search with the learned potential PET-MAD and D3(BJ) (162 atoms): 293 s on 8 vCPUs (Intel Xeon).", "searches for saddles and their ends with a learned potential, and not DFT (162 atoms): 57 s on one shared H100.", "r²SCAN+rVV10 relaxation, with the learned potential PET-MAD choosing the steps, 12 runs (157 to 162 atoms): 57 to 153 s each on 16 vCPUs (AMD EPYC, Intel Xeon, Intel Xeon 6975P-C).", "r²SCAN+rVV10 single point, with a search for lower electronic states, 15 runs (157 to 162 atoms): 58 to 148 s each on 16 vCPUs (AMD EPYC, AMD EPYC 9755, Intel Xeon, Intel Xeon 6975P-C).", "r²SCAN+rVV10 relaxation of a molecule in the DFT code, with the learned potential PET-MAD choosing the steps, 3 runs (2 to 5 atoms): 11 to 37 s each on 8 vCPUs (AMD EPYC).", "r²SCAN+rVV10 single point of a molecule in the DFT code, with a search for lower electronic states, 3 runs (2 to 5 atoms): 17 to 37 s each on 8 vCPUs (AMD EPYC).", "r²SCAN+rVV10 search for saddles and their ends in the DFT code, with the learned potential PET-MAD choosing the steps (162 atoms): 824 s on 16 vCPUs (AMD EPYC).", "search for the lowest product with the learned potential PET-MAD and D3(BJ) (162 atoms): 538 s on 16 vCPUs (Intel Xeon).", "first guesses at the step's saddles with the learned potential PET-MAD and D3(BJ) (162 atoms): 598 s on 16 vCPUs (AMD EPYC).", "relaxations with a learned potential, and not DFT (157 atoms): 28 s on one shared H100.", "checks of the proposed structures with the learned potential PET-MAD and D3(BJ) (162 atoms): 66 s on 8 vCPUs (Intel Xeon).", "rev-vdW-DF2 single point, with a search for lower electronic states, 2 runs (157 to 160 atoms): 58 to 322 s each on 16 vCPUs (AMD EPYC, Intel Xeon).", "RPBE single point, with a search for lower electronic states, 2 runs (157 to 160 atoms): 47 to 283 s each on 16 vCPUs (AMD EPYC, Intel Xeon).", "HSE06-D3(BJ) single point, with a search for lower electronic states (157 atoms): 321 s on 16 vCPUs (Intel Xeon 6975P-C).", "ωB97M-V single point, with a search for lower electronic states (157 atoms): 1,430 s on 16 vCPUs (Intel Xeon).", "rev-vdW-DF2 single point of a molecule in the DFT code, with a search for lower electronic states, 2 runs (2 to 5 atoms): 9 to 20 s each on 8 vCPUs (AMD EPYC).", "RPBE single point of a molecule in the DFT code, with a search for lower electronic states, 2 runs (2 to 5 atoms): 6 to 11 s each on 8 vCPUs (AMD EPYC).", "HSE06-D3(BJ) single point of a molecule in the DFT code, with a search for lower electronic states, 2 runs (2 to 5 atoms): 12 to 19 s each on 8 vCPUs (AMD EPYC).", "ωB97M-V single point of a molecule in the DFT code, with a search for lower electronic states, 2 runs (2 to 5 atoms): 30 to 51 s each on 8 vCPUs (AMD EPYC).", "HSE06-D3(BJ) single point, with a search for lower electronic states (160 atoms): 19 s on one H100.", "ωB97M-V single point, with a search for lower electronic states (160 atoms): 35 s on one H100.", "rev-vdW-DF2 single points on 4 structures in the DFT code, with a search for lower electronic states (162 atoms): 377 s on 16 vCPUs (AMD EPYC 9755).", "RPBE single points on 4 structures in the DFT code, with a search for lower electronic states (162 atoms): 212 s on 16 vCPUs (Intel Xeon 6975P-C).", "HSE06-D3(BJ) single points on 4 structures in the DFT code, with a search for lower electronic states (162 atoms): 71 s on one H100.", "ωB97M-V single points on 4 structures in the DFT code, with a search for lower electronic states (162 atoms): 112 s on one H100.", "r²SCAN+rVV10 force constants by finite differences in the DFT code, 5 runs (157 to 162 atoms): 561 to 1,255 s each on 16 vCPUs (AMD EPYC, Intel Xeon 6975P-C).", "r²SCAN+rVV10 force constants by finite differences in the DFT code, 2 runs (2 to 5 atoms): 25 to 99 s each on 8 vCPUs (AMD EPYC).", "single points of a molecule or a capped cluster in HSE06-D3(BJ), ωB97M-V, r²SCAN+rVV10, in a triple-zeta basis, in the DFT code, 8 runs (2 to 17 atoms): 3 to 11 s each on 8 vCPUs (AMD EPYC, AMD EPYC 9755).", "CCSD(T) of a molecule or a capped cluster in a triple-zeta basis, with MP2 in a quadruple-zeta one, in the DFT code, 5 runs (2 to 15 atoms): 4 to 83 s each on 8 vCPUs (AMD EPYC, AMD EPYC 9755).", "CCSD(T) of a molecule or a capped cluster in a triple-zeta basis, with MP2 in a quadruple-zeta one, in the DFT code, 3 runs (17 atoms): 36 to 50 s each on 16 vCPUs (AMD EPYC, AMD EPYC 9755)."]}